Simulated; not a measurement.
{"series": "Permittivity and gap: rutile TiO₂, as a (110) film clamped to the lattice of an electrode", "what_changes": "the electrode", "about": "These values are gathered from the members' own records, and the series may have further members that aren't given here. A pair of members is compared in the methods that have both. The methods disagree on it if two put it in opposite orders, each by more than any stated margin, and it's otherwise too close to tell if one is within that margin. Signs are counted likewise. A percentage is null where the mean size is within the margin. Agreement between methods doesn't show that they're right.", "quantities": [{"quantity": "1000 over the static permittivity normal to the film", "methods_and_checks": ["DFT in VASP at 0 K, in small ordered cells, from structures that the learned potential PET-MAD proposed. Each functional has its own relaxations. A ferroelectric cell's permittivity is that of one frozen domain. So a dopant or strain that makes it more polar can lower it here, and yet raise it at room temperature, by bringing the Curie point nearer. No such permittivity has a check against measurements. Of the checks against measurements that bear on such cells, r²SCAN+rVV10 passed 1 and missed 3, as the members' records say. Undoped rutile TiO₂ is much too soft here. Its permittivity in r²SCAN+rVV10 is about 270 along a and 440 along c, against a measured 90 and 167 at room temperature, and 115 and 251 at 4 K (Samara and Peercy). So it probably turns polar too readily with strain or dopants. In PBEsol even the stress-free crystal distorts, by its vibration at (½, ½, ¼), which the real one doesn't."], "members": [{"member": "IrO₂", "note": "By formal charges, its ions' shifts give a polarisation in µC/cm² of 41.6 in r²SCAN+rVV10, 46.2 in PBEsol and 42.4 in the LDA. Its own record lists a doubt.", "r²SCAN+rVV10": 10.5, "PBEsol": 12.0, "LDA": 11.6}, {"member": "MoO₂", "r²SCAN+rVV10": 14.5, "PBEsol": 12.1, "LDA": 15.9}, {"member": "RhO₂", "note": "By formal charges, its ions' shifts give a polarisation in µC/cm² of 26 in r²SCAN+rVV10, 32.4 in PBEsol and 25 in the LDA. Its own record lists a doubt.", "r²SCAN+rVV10": 4.3, "PBEsol": 5.8, "LDA": 4.7}, {"member": "RuO₂", "note": "By formal charges, its ions' shifts give a polarisation in µC/cm² of 30.6 in r²SCAN+rVV10, 35.1 in PBEsol and 29.3 in the LDA. Its own record lists a doubt.", "r²SCAN+rVV10": 5.8, "PBEsol": 7.0, "LDA": 6.3}, {"member": "SnO₂", "note": "By formal charges, its ions' shifts give a polarisation in µC/cm² of 51.5 in r²SCAN+rVV10, 60.4 in PBEsol and 57.4 in the LDA. Its own record lists a doubt.", "r²SCAN+rVV10": 22.8, "PBEsol": 26.5, "LDA": 25.5}, {"member": "WO₂", "r²SCAN+rVV10": 15.6, "PBEsol": 13.2, "LDA": 17.2}], "agreement": {"margin": 0.4, "all methods": {"on_each_member's_sign": {"agree": 6, "disagree": 0}, "on_each_pair's_order": {"agree": 14, "disagree": 0, "too_close_to_tell": 1}}, "PBEsol against r²SCAN+rVV10": {"on_each_member's_sign": {"agree": 6, "disagree": 0}, "on_each_pair's_order": {"agree": 14, "disagree": 0, "too_close_to_tell": 1}, "mean_difference": 0.517, "mean_absolute_difference_as_percent_of_the_mean_size": 17.3, "mean_absolute_difference_in_changes_between_members_as_percent_of_their_mean_size": 33.8}, "LDA against r²SCAN+rVV10": {"on_each_member's_sign": {"agree": 6, "disagree": 0}, "on_each_pair's_order": {"agree": 15, "disagree": 0}, "mean_difference": 1.28, "mean_absolute_difference_as_percent_of_the_mean_size": 10.5, "mean_absolute_difference_in_changes_between_members_as_percent_of_their_mean_size": 12.0}}}, {"quantity": "1000 over the mean static permittivity", "methods_and_checks": ["DFT in VASP at 0 K, in small ordered cells, from structures that the learned potential PET-MAD proposed. Each functional has its own relaxations. A ferroelectric cell's permittivity is that of one frozen domain. So a dopant or strain that makes it more polar can lower it here, and yet raise it at room temperature, by bringing the Curie point nearer. No such permittivity has a check against measurements. Of the checks against measurements that bear on such cells, r²SCAN+rVV10 passed 1 and missed 3, as the members' records say. Undoped rutile TiO₂ is much too soft here. Its permittivity in r²SCAN+rVV10 is about 270 along a and 440 along c, against a measured 90 and 167 at room temperature, and 115 and 251 at 4 K (Samara and Peercy). So it probably turns polar too readily with strain or dopants. In PBEsol even the stress-free crystal distorts, by its vibration at (½, ½, ¼), which the real one doesn't."], "members": [{"member": "IrO₂", "note": "By formal charges, its ions' shifts give a polarisation in µC/cm² of 41.6 in r²SCAN+rVV10, 46.2 in PBEsol and 42.4 in the LDA. Its own record lists a doubt.", "r²SCAN+rVV10": 13.5, "PBEsol": 15.8, "LDA": 14.4}, {"member": "MoO₂", "r²SCAN+rVV10": 15.5, "PBEsol": 13.4, "LDA": 15.4}, {"member": "RhO₂", "note": "By formal charges, its ions' shifts give a polarisation in µC/cm² of 26 in r²SCAN+rVV10, 32.4 in PBEsol and 25 in the LDA. Its own record lists a doubt.", "r²SCAN+rVV10": 6.4, "PBEsol": 8.8, "LDA": 6.5}, {"member": "RuO₂", "note": "By formal charges, its ions' shifts give a polarisation in µC/cm² of 30.6 in r²SCAN+rVV10, 35.1 in PBEsol and 29.3 in the LDA. Its own record lists a doubt.", "r²SCAN+rVV10": 8.3, "PBEsol": 10.2, "LDA": 8.4}, {"member": "SnO₂", "note": "By formal charges, its ions' shifts give a polarisation in µC/cm² of 51.5 in r²SCAN+rVV10, 60.4 in PBEsol and 57.4 in the LDA. Its own record lists a doubt.", "r²SCAN+rVV10": 11.9, "PBEsol": 13.7, "LDA": 14.1}, {"member": "WO₂", "r²SCAN+rVV10": 17.1, "PBEsol": 15.2, "LDA": 17.4}], "agreement": {"margin": 0.4, "all methods": {"on_each_member's_sign": {"agree": 6, "disagree": 0}, "on_each_pair's_order": {"agree": 11, "disagree": 2, "too_close_to_tell": 2}}, "PBEsol against r²SCAN+rVV10": {"on_each_member's_sign": {"agree": 6, "disagree": 0}, "on_each_pair's_order": {"agree": 12, "disagree": 2, "too_close_to_tell": 1}, "mean_difference": 0.733, "mean_absolute_difference_as_percent_of_the_mean_size": 17.1, "mean_absolute_difference_in_changes_between_members_as_percent_of_their_mean_size": 45.9}, "LDA against r²SCAN+rVV10": {"on_each_member's_sign": {"agree": 6, "disagree": 0}, "on_each_pair's_order": {"agree": 14, "disagree": 0, "too_close_to_tell": 1}, "mean_difference": 0.583, "mean_absolute_difference_as_percent_of_the_mean_size": 5.1, "mean_absolute_difference_in_changes_between_members_as_percent_of_their_mean_size": 18.4}}}, {"quantity": "the permittivity between fields of ±1 MV/cm normal to the film", "methods_and_checks": ["DFT in VASP at 0 K, in small ordered cells, from structures that the learned potential PET-MAD proposed. Each functional has its own relaxations. Of the checks against measurements that bear on such cells, r²SCAN+rVV10 passed none and missed 1, as the members' records say."], "members": [{"member": "IrO₂", "note": "Its own record lists a doubt.", "r²SCAN+rVV10": 94.2, "PBEsol": 82.8, "LDA": 85.4}, {"member": "MoO₂", "r²SCAN+rVV10": 67.7, "PBEsol": 80.7, "LDA": 62.2}, {"member": "RhO₂", "note": "Its own record lists a doubt.", "r²SCAN+rVV10": 245.0, "PBEsol": 177.0, "LDA": 222.0}, {"member": "RuO₂", "note": "Its own record lists a doubt.", "r²SCAN+rVV10": 176.0, "PBEsol": 147.0, "LDA": 162.0}, {"member": "SnO₂", "note": "Its own record lists a doubt.", "r²SCAN+rVV10": 43.8, "PBEsol": 37.6, "LDA": 39.0}, {"member": "WO₂", "r²SCAN+rVV10": 63.0, "PBEsol": 74.2, "LDA": 57.5}], "agreement": {"margin": 5.3, "all methods": {"on_each_member's_sign": {"agree": 6, "disagree": 0}, "on_each_pair's_order": {"agree": 13, "disagree": 0, "too_close_to_tell": 2}}, "PBEsol against r²SCAN+rVV10": {"on_each_member's_sign": {"agree": 6, "disagree": 0}, "on_each_pair's_order": {"agree": 13, "disagree": 0, "too_close_to_tell": 2}, "mean_difference": -15.1, "mean_absolute_difference_as_percent_of_the_mean_size": 20.1, "mean_absolute_difference_in_changes_between_members_as_percent_of_their_mean_size": 38.7}, "LDA against r²SCAN+rVV10": {"on_each_member's_sign": {"agree": 6, "disagree": 0}, "on_each_pair's_order": {"agree": 14, "disagree": 0, "too_close_to_tell": 1}, "mean_difference": -10.3, "mean_absolute_difference_as_percent_of_the_mean_size": 8.9, "mean_absolute_difference_in_changes_between_members_as_percent_of_their_mean_size": 8.7}}}, {"quantity": "the gap, in eV", "methods_and_checks": ["DFT in VASP at 0 K, in small ordered cells, from structures that the learned potential PET-MAD proposed. Each functional has its own relaxations, but for the hybrids and any G₀W₀, which are on the r²SCAN+rVV10 structures. Of the checks against measurements that bear on such cells, HSE06 passed 1 and missed none, as the members' records say."], "members": [{"member": "IrO₂", "note": "Its own record lists a doubt.", "r²SCAN+rVV10": 2.51, "PBEsol": 2.18, "LDA": 2.15, "HSE06": 3.68, "dielectric-dependent hybrid": 3.35}, {"member": "MoO₂", "r²SCAN+rVV10": 2.43, "PBEsol": 2.06, "LDA": 2.01, "HSE06": 3.6, "dielectric-dependent hybrid": 3.36}, {"member": "RhO₂", "note": "Its own record lists a doubt.", "r²SCAN+rVV10": 2.36, "PBEsol": 2.05, "LDA": 1.96, "HSE06": 3.54, "dielectric-dependent hybrid": 3.15}, {"member": "RuO₂", "note": "Its own record lists a doubt.", "r²SCAN+rVV10": 2.41, "PBEsol": 2.09, "LDA": 2.01, "HSE06": 3.59, "dielectric-dependent hybrid": 3.21}, {"member": "SnO₂", "note": "Its own record lists a doubt.", "r²SCAN+rVV10": 2.47, "PBEsol": 2.12, "LDA": 2.09, "HSE06": 3.64, "dielectric-dependent hybrid": 3.4}, {"member": "WO₂", "r²SCAN+rVV10": 2.47, "PBEsol": 2.09, "LDA": 2.05, "HSE06": 3.64, "dielectric-dependent hybrid": 3.41}], "agreement": {"margin": 0.02, "all methods": {"on_each_member's_sign": {"agree": 6, "disagree": 0}, "on_each_pair's_order": {"agree": 8, "disagree": 3, "too_close_to_tell": 4}}, "PBEsol against r²SCAN+rVV10": {"on_each_member's_sign": {"agree": 6, "disagree": 0}, "on_each_pair's_order": {"agree": 11, "disagree": 0, "too_close_to_tell": 4}, "mean_difference": -0.343, "mean_absolute_difference_as_percent_of_the_mean_size": 14.1, "mean_absolute_difference_in_changes_between_members_as_percent_of_their_mean_size": 53.6}, "LDA against r²SCAN+rVV10": {"on_each_member's_sign": {"agree": 6, "disagree": 0}, "on_each_pair's_order": {"agree": 13, "disagree": 0, "too_close_to_tell": 2}, "mean_difference": -0.397, "mean_absolute_difference_as_percent_of_the_mean_size": 16.2, "mean_absolute_difference_in_changes_between_members_as_percent_of_their_mean_size": 43.3}, "HSE06 against r²SCAN+rVV10": {"on_each_member's_sign": {"agree": 6, "disagree": 0}, "on_each_pair's_order": {"agree": 13, "disagree": 0, "too_close_to_tell": 2}, "mean_difference": 1.17, "mean_absolute_difference_as_percent_of_the_mean_size": 48.1, "mean_absolute_difference_in_changes_between_members_as_percent_of_their_mean_size": 8.2}, "dielectric-dependent hybrid against r²SCAN+rVV10": {"on_each_member's_sign": {"agree": 6, "disagree": 0}, "on_each_pair's_order": {"agree": 10, "disagree": 2, "too_close_to_tell": 3}, "mean_difference": 0.872, "mean_absolute_difference_as_percent_of_the_mean_size": 35.7, "mean_absolute_difference_in_changes_between_members_as_percent_of_their_mean_size": 126.8}}}]}